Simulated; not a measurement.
{"formula": "RbRu(NH3)6(ClO4)2Cl2", "space_group": "R-3", "property": "magnetic ordering temperature, exchange couplings and magnons", "method": {"name": "r²SCAN+rVV10 fit to collinear orders' energies, with a classical Monte Carlo", "program": "The DFT code and UppASD 6.0.2", "known_error": "On insulators in our tests, it came within a quarter of the measured ordering temperature for 8 of 17, and was mostly too high."}, "notes": ["These values belong to the calculated collinear order, which may well not be the real one, and another order would have others.", "The couplings are from the energies of collinear orders, with the relaxed crystal held. 6 runs were made, in cells of up to 76 atoms. The k-meshes have 24 to 32 points.", "The remaining notes are on the crystal's structure and ground state.", "Without a U, the gap in r²SCAN+rVV10 of a compound with moments on an open d shell can be several times too narrow.", "r²SCAN+rVV10 can choose the wrong magnetic order, or give one to a crystal that really has none."], "caution": "The crystal's structure or ground state is in some doubt; see the notes after the results.", "values": {"curie_temperature_K": null}, "structure": {"cell": {"a": 7.05, "c": 27.145}, "sites": [["Rb", "3a", 0, 0, 0], ["Ru", "3b", 0, 0, 0.5], ["O", "6c", 0, 0, 0.3681], ["O", "18f", 0.0853, 0.2216, 0.7034], ["N", "18f", 0.0479, 0.5499, 0.1234], ["H", "18f", -0.0065, 0.683, 0.4447], ["H", "18f", 0.0431, 0.4632, 0.0929], ["H", "18f", 0.0855, 0.5502, 0.8554], ["Cl", "6c", 0, 0, 0.1226], ["Cl", "6c", 0, 0, 0.3148]], "relaxed_in": "r²SCAN+rVV10", "starting_structure": "a measured one from the Crystallography Open Database"}, "ground_state": {"method": "r²SCAN+rVV10", "program": "dft", "energy_above_hull_meV_per_atom": 399, "magnetic_order": "ferromagnetic", "kind_of_order_is_decided_in_this_method": false}, "notes_on_the_results": {"notes": ["They are fitted to E = −Σ J e·e over pairs of unit vectors, so a positive J favours parallel spins. There are 2 couplings, out to 9.9 Å, which take in those of longer bonds. Of the couplings, 1 is too small to tell from none, and taken as none. The fit misses the energies by 0.00 meV per spin, where those energies span 0.02 meV per spin. The spins are Ru 1.0 μB, by the orders' net moments.", "No coupling reaches 0.01 meV, so its spins are as good as free, and there are no values.", "The remaining notes are on the crystal's structure and ground state.", "The magnetic order is undecided, since the lowest states are too close to rank with confidence.", "The ground state leaves out spin–orbit coupling, which is strong on Ru, and can change or remove the moments, and with them the order and any gap."]}, "run_times": {"this_property": ["r²SCAN+rVV10 single point, 6 runs (76 atoms, spin-polarised): from 17 s (32 k-points) to 41 s (24 k-points) on 16 vCPUs, summing to 3.0 min."]}}